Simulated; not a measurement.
{"formula": "RbY2CuTe4", "space_group": "Cmcm", "property": "Bader charges", "method": {"name": "r²SCAN+rVV10, with Bader's analysis of the density", "program": "our DFT code", "known_error": "In our tests on over 100 crystals, our DFT code's and VASP's mean charges of an element differed by 0.01 e in the median, and by about 0.3 e at most, in perchlorates, where our DFT code's match a calculation with all the electrons."}, "notes": ["Sites are numbered by element in the order of the structure's list, and are given only where an element's atoms differ by 0.05 e or more.", "A Bader charge is not an oxidation state: in a salt it's usually smaller, and in an alloy it also counts how the atoms share the space.", "Our own script averages the atoms' charges, and gives any maximum of the density on a bond between two like atoms of a non-metal or metalloid to those atoms.", "The values leave out spin–orbit coupling.", "The remaining notes are on the crystal's structure and ground state.", "r²SCAN+rVV10 puts Cu's and Ag's filled d levels too high, so such a compound's gap is typically 0.6 to 1.1 eV too narrow, and can close.", "With spin–orbit coupling a gap in r²SCAN+rVV10 is usually too narrow, so it needn't be nearer the real one than the gap without."], "structure": {"cell": {"a": 4.378, "b": 15.095, "c": 15.335}, "sites": [["Rb", "4c", 0, 0.1114, 0.25], ["Y", "8f", 0, 0.3652, 0.0641], ["Cu", "4c", 0, 0.8388, 0.25], ["Te", "4a", 0, 0, 0], ["Te", "4c", 0, 0.4327, 0.25], ["Te", "8f", 0, 0.2657, 0.6125]], "relaxed_in": "r²SCAN+rVV10", "starting_structure": "a calculated one from the Alexandria database"}, "values": {"mean_charges_e": {"Rb": 0.78, "Y": 1.86, "Cu": 0.19, "Te": -1.17}, "charges_of_unlike_sites_e": {"Te1": -1.33, "Te2": -1.02, "Te3": -1.17}, "mean_basin_volumes_Å3": {"Rb": 26.9, "Y": 16.6, "Cu": 16.2, "Te": 44.3}}, "ground_state": {"method": "r²SCAN+rVV10", "program": "our DFT code", "energy_above_hull_meV_per_atom": 6, "magnetic_order": "none"}, "run_times": {"this_property": ["Our DFT code, r²SCAN+rVV10 single point with Bader charges (16 atoms, 80 k-points): 35 s on 16 vCPUs (Intel Xeon)."]}}